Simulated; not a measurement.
{"formula": "CrV2Te2Se4", "space_group": "Pc", "property": "electric field gradients and quadrupole couplings", "method": {"name": "r²SCAN+rVV10", "program": "dft", "known_error": "In our tests on 74 crystals, none a known magnet or with a U, 83 quadrupole couplings lay typically 10% from the measured ones, but small ones can be far off, and in four salts with nearly degenerate d orbitals Fe's Mössbauer splittings were mostly 1.6 to 3 times too large."}, "notes": ["The gradients are for atoms at rest. Vzz is the tensor's principal value of largest size. A coupling is the size of eQVzz/h, for the isotope's tabulated quadrupole moment Q (Stone, IAEA, INDC(NDS)-0833, 2021). A site's number counts its element's sites in the structure's order.", "Spin–orbit coupling is left out, which can move the gradients at and beside Te. In our tests it moved some heavy elements' by next to nothing, and Bi's in Bi₂Se₃ by over half.", "The gradients are those of the magnetic state, whose order, uneven filling of the orbitals or slight distortion can give a site a gradient or an asymmetry that the structure's symmetry forbids. Where it makes a site's atoms differ, the largest is given. An NQR line leaves out the hyperfine field of that order, which would split it.", "The remaining notes are on the crystal's structure and ground state.", "Without a U, r²SCAN+rVV10 can turn an insulating sulfide or selenide with moments into a metal, as r²SCAN did GaV₄S₈ in our tests, though most such metals had no gap in HSE06 either.", "r²SCAN+rVV10 can give a metal moments that are too large, or that the real one lacks, and can choose the wrong order."], "values": {"sites": {"Cr": {"Vzz_1e21_V_per_m2": -2.27, "asymmetry": 0.42, "isotope": "53Cr", "quadrupole_coupling_size_MHz": 8.22, "highest_NQR_line_MHz": 4.23}, "V1": {"Vzz_1e21_V_per_m2": -6.01, "asymmetry": 0.48, "Vzz_axis": "at 51° to its shortest bond (to Se)", "isotope": "51V", "quadrupole_coupling_size_MHz": 7.55, "highest_NQR_line_MHz": 1.58}, "V2": {"Vzz_1e21_V_per_m2": -5.93, "asymmetry": 0.48, "Vzz_axis": "at 51° to its shortest bond (to Se)", "isotope": "51V", "quadrupole_coupling_size_MHz": 7.46, "highest_NQR_line_MHz": 1.56}, "Te1": {"Vzz_1e21_V_per_m2": -26.8, "asymmetry": 0.22}, "Te2": {"Vzz_1e21_V_per_m2": -27.2, "asymmetry": 0.21}, "Se1": {"Vzz_1e21_V_per_m2": -9.64, "asymmetry": 0.06}, "Se2": {"Vzz_1e21_V_per_m2": -9.47, "asymmetry": 0.06}, "Se3": {"Vzz_1e21_V_per_m2": -9.43, "asymmetry": 0.06}, "Se4": {"Vzz_1e21_V_per_m2": -9.59, "asymmetry": 0.06}}}, "structure": {"cell": {"a": 20.096, "b": 3.417, "c": 5.847, "beta": 95.75}, "sites": [["Cr", "2a", 0, 0.245, 0], ["V", "2a", 0.3413, 0.2541, 0.4451], ["V", "2a", 0.6574, 0.2541, 0.2238], ["Te", "2a", 0.0922, 0.2496, 0.3681], ["Te", "2a", 0.9079, 0.2495, 0.3043], ["Se", "2a", 0.2632, 0.2481, 0.085], ["Se", "2a", 0.4191, 0.2482, 0.1389], ["Se", "2a", 0.5796, 0.2481, 0.5299], ["Se", "2a", 0.7355, 0.2481, 0.584]], "relaxed_in": "r²SCAN+rVV10", "starting_structure": "a calculated one from the Alexandria database"}, "ground_state": {"method": "r²SCAN+rVV10", "program": "dft", "energy_above_hull_meV_per_atom": 174, "magnetic_order": "antiferromagnetic"}, "notes_on_the_results": {"notes": ["By Löwdin's projections, V1's d orbitals hold 3.80 electrons, and dxy + dx²−y² − (dxz + dyz)/2 − dz² is −0.17, with z along the axis of Vzz; V2's d orbitals hold 3.80 electrons, and dxy + dx²−y² − (dxz + dyz)/2 − dz² is −0.17, with z along the axis of Vzz. These counts move charge from anions to cations, so they compare only between sites with like neighbours, and to about 0.03 electron. A positive imbalance makes Vzz more positive, but uneven p orbitals, which aren't counted, often outweigh it.", "At Cr, Te1, Te2, Se1, Se2, Se3 and Se4, a coarser mesh of k-points may change the gradient by up to a quarter, or by 0.04 × 10²¹ V/m² where it is small.", "The remaining notes are on the crystal's structure and ground state.", "The crystal's structure is within 0.1 Å of space group R3m.", "The crystal's relaxation began in space group P3m1 with 9 atoms in the primitive cell, and didn't keep that symmetry."]}, "run_times": {"this_property": ["r²SCAN+rVV10 single point with electric field gradients, 2 runs (36 atoms, spin-polarised): 9.7 min (70 k-points) and 16 min (140 k-points) on 16 vCPUs (AMD EPYC).", "r²SCAN+rVV10 single point (36 atoms, 256 k-points, spin-polarised): 16 min on 32 vCPUs (AMD EPYC).", "Together these used 15 vCPU-hours."]}}